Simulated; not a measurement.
{"formula": "MgNiPd4Ga2", "space_group": "P4/mmm", "property": "optical response and colour of a metal", "method": {"name": "r²SCAN", "program": "dft", "known_error": "In our tests on 21 metals, its reflectance near 633 nm missed the measured one by 4 percentage points in the median, but by 19 to 28 in copper, TiN and AuAl₂, and in an earlier test by 38 in VN."}, "notes": ["The spectrum is that of independent particles, without local fields or spin–orbit coupling. The free electrons' damping isn't calculated, but taken as 0.1 eV. The transitions between bands are smeared by 0.1 eV, and their lifetimes, which would smooth peaks and dips, are left out.", "A reflectance is a flat surface's at normal incidence, and the colour is that of its mirror reflection in daylight. They and ε are means over polarisations. The film is free-standing and has that mean ε, and the sunlight is AM1.5G. The sphere is far smaller than the wavelength, and a value for a range is a mean over photon energy.", "The lowest plasmon is taken as the first energy at which ε₁ rises through zero with an ε₂ under 2, or under 5 if that zero is sharp. The strongest peak of energy loss can lie far higher. Over 8 eV ε₁ often grazes zero, so the plasmon can be many eV wide, and another zero could have counted. Its energy hasn't been tested against measurement."], "values": {"unscreened_plasma_energy_of_free_electrons_eV": 3.62, "least_unscreened_plasma_energy_over_polarisations_eV": 3.44, "polarisation_of_plasmon_and_onset": "along c", "lowest_plasmon_eV": 15.2, "interband_onset_eV": null, "reflectance_percent": {"450 nm": 56, "550 nm": 60, "633 nm": 66, "650 nm": 67}, "permittivity_at_633_nm": {"ε1": -12, "ε2": 17}, "interband_ε2": {"0.5 eV": 53, "0.75 eV": 70, "1 eV": 55, "1.25 eV": 50, "1.5 eV": 45, "2 eV": 16, "3 eV": 9.8, "5 eV": 6.7}, "plasmonic_quality_−ε1/ε2_at_633_nm": 0.69, "colour_CIELAB": {"L*": 82, "a*": 2, "b*": 5, "C*": 5}, "sunlight_absorbed_by_an_opaque_piece_percent": 35, "daylight_through_a_10_nm_film_percent": 27, "width_of_hyperbolic_range_eV": 0.0, "absorption_of_a_small_sphere_in_water_um2_per_um3": {"400 to 700 nm": 19, "700 to 1350 nm": 3.3}, "mean_interband_ε2_from_800_to_2500_nm": 57}, "structure": {"cell": {"a": 4.034, "c": 6.919}, "sites": [["Mg", "1a", 0, 0, 0], ["Ni", "1d", 0.5, 0.5, 0.5], ["Pd", "4i", 0, 0.5, 0.2566], ["Ga", "1b", 0, 0, 0.5], ["Ga", "1c", 0.5, 0.5, 0]], "relaxed_in": "r²SCAN", "starting_structure": "a calculated one from the Open Quantum Materials Database"}, "ground_state": {"method": "r²SCAN", "program": "dft", "energy_above_hull_meV_per_atom": 47, "magnetic_order": "none"}, "notes_on_the_results": {"notes": ["The free electrons' plasma energy is 3.62 eV (3.4 across c and 4.0 along c). The plasmon is given for light polarised along c, where the crystal conducts best. That polarisation's ε₁ first rises through zero at 0.38 eV, but with an ε₂ of 54 that is too damped to count as a plasmon. The lowest zero that is sharp, or has little loss, is the plasmon at 15.20 eV.", "Up to 8 eV, the mean ε₂ of the transitions between bands has a local peak of 71 at 0.7 eV. For light polarised along c, the ε₂ of the transitions between bands is already over 1 at 0.3 eV, the lowest energy that is looked at, so no onset is given. A clear window, in which it stays under 1 just above the plasmon, is looked for only where the plasmon lies under 5 eV.", "At 633 nm, by axis, ε is −6.8 + 16i across c and −22 + 20i along c. Depending on the polarisation, it reflects 60% across c and 77% along c, a contrast of 17 points.", "The absorption of a small sphere of it in water has no strong, clear peak between 0.5 and 5 eV, but rises to 60 μm² per μm³ by 5 eV. The sphere's plasmon needs ε₁ near −3.5 and a small ε₂.", "From 4.24 eV to 5.53 eV, ε₁ is negative for one polarisation and positive for another, and that is the widest of several such stretches. But to count as hyperbolic it has to be larger in size than ε₂ in both, and no such range is 0.05 eV wide. Within that stretch it comes nearest at 5.01 eV, where ε is 1.0 + 6.9i across c and −0.98 + 6.4i along c."]}, "run_times": {"this_property": ["r²SCAN single point with independent-particle optics (8 atoms, 512 k-points, 126 bands, k·p interpolation between the k-points): 63 s on 4 vCPUs (AMD EPYC)."]}}